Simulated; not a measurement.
{"material": "amorphous Si₅₈La₄₂ oxide", "family": "optical oxide films and glasses", "design": {"base": "La", "second": "Si", "second_percent": 58, "third": null, "third_percent": 0, "fourth": null, "fourth_percent": 0}, "nominal_atomic_percent": {"La": 15.05, "O": 64.16, "Si": 20.79}, "method": "One cell of this glass, which learned potentials quenched from the melt and DFT then relaxed. One cell's values scatter about the glass's. Springs kept the hot anions from pairing. So fast a quench leaves more disorder than a real glass has, and the composition may really crystallise or unmix. VASP then calculated the cells in r²SCAN+rVV10 at one k-point, without spin. A cell counts as relaxed if no force is over 0.15 eV/Å. A learned potential proposes how the ions follow a strain or a field, and directions in which it slides are pinned. That can leave one cell's modulus a fifth too high. The moduli are Voigt's averages, an upper bound. Neighbours are counted within 1.32 times the cation's usual distance to its three nearest anions, and their means are over the cations. The mean bond length averages each kind of bond's median. The formation energy is from the elements' crystals and molecules, whose runs had their own cutoff and k-meshes, with no correction. The electrons' responses are plain r²SCAN's. The spectrum is of independent electrons on a finer mesh, with the empty bands raised by HSE06's shift. Tauc's line is fitted where α is 30,000 to 200,000 per cm, and no gap is given where it ends well below the cells' lowest transitions. The index is at 633 nm, from ε∞ in a finite field, with that spectrum's dispersion.", "check_against_measurements": {"summary": "Against measurements on dense films and bulk glasses of oxides and oxynitrides, this method's mean error, and its root-mean-square error in a change, were: density 1% low and 5% (45 cases); Young's modulus 18% low and 21% (29 cases); index 1% high and 3% (34 cases); dielectric constant κ 3% low and 37% (76 cases); Tauc gap 13% low and 23% (31 cases, and 1 with no value). Over amorphous materials of all sorts, they were 1% high and 2% for 50 bond lengths, and 1% high and 13% for 53 coordination numbers. No formation energy or thermal conductivity was compared.", "properties": {"density": {"bar": "met", "least_change_taken_as_resolved": "12%"}, "Young's modulus": {"bar": "missed, with an error in a change of 21% (23% among films), against a bar of 11% and 64% for predicting no change", "least_change_taken_as_resolved": "26%"}, "refractive index": {"bar": "missed, with an error in a change of 4.1% among films, against a bar of 3.5% and 19% for predicting no change", "least_change_taken_as_resolved": "7%"}, "dielectric constant κ": {"bar": "missed, with an error in a change of 37% (45% among films), against a bar of 15% and 90% for predicting no change", "least_change_taken_as_resolved": "57%"}, "Tauc gap": {"bar": "missed, with an error in a change of 23%, against a bar of 9% and 39% for predicting no change", "least_change_taken_as_resolved": "26%"}, "mean bond length": {"bar": "missed, with an error in a change of 2.7% among films, against a bar of 2% and 22% for predicting no change", "least_change_taken_as_resolved": "4%"}, "mean coordination number": {"bar": "missed, with an error in a change of 13% (15% among films), against a bar of 10% and 69% for predicting no change", "least_change_taken_as_resolved": "17%"}}}, "atoms_in_the_cell": {"La": 16, "O": 66, "Si": 21}, "density_g_per_cm3": 4.269, "youngs_modulus_gpa": 67.693, "mean_coordination": 5.297, "mean_bond_length_angstrom": 2.123, "formation_energy_ev_per_atom": -3.374, "static_dielectric_constant": 11.101, "refractive_index": 1.753, "tauc_gap_ev": 6.342, "bulk_modulus_gpa": 63.977, "shear_modulus_gpa": 25.57, "electronic_dielectric_constant": 3.019, "hse06_gap_between_levels_at_gamma_ev": 5.688, "failures": [], "structure_from_the_learned_potential": {"cubic_cell_side_angstrom": 11.479, "positions_angstrom": {"La": [[9.627, 7.852, 7.552], [2.961, 1.078, 1.483], [7.605, 7.795, 3.979], [1.902, 6.482, 3.108], [10.054, 6.73, 11.373], [4.089, 9.503, 4.389], [0.49, 3.745, 0.61], [7.834, 10.108, 10.442], [1.559, 9.731, 9.566], [7.689, 3.64, 0.191], [3.736, 3.494, 5.427], [8.541, 11.395, 4.728], [7.101, 1.807, 7.927], [0.792, 0.609, 5.8], [4.55, 8.378, 0.928], [4.691, 8.2, 8.547]], "O": [[0.167, 8.321, 6.625], [8.057, 9.264, 5.844], [4.88, 2.455, 7.506], [7.996, 2.155, 5.539], [0.619, 1.742, 1.85], [6.132, 8.131, 10.671], [5.909, 1.23, 1.694], [10.345, 11.133, 1.59], [7.726, 6.737, 6.26], [10.698, 0.785, 3.966], [2.568, 8.617, 7.682], [9.484, 0.782, 8.878], [9.156, 9.457, 3.26], [11.296, 2.106, 10.517], [3.581, 0.33, 8.621], [6.988, 9.26, 8.31], [1.194, 10.954, 2.838], [3.993, 5.094, 8.645], [1.95, 10.09, 5.587], [1.274, 3.197, 5.33], [7.52, 5.948, 11.444], [7.213, 4.599, 4.828], [1.691, 5.133, 9.864], [9.63, 3.762, 4.112], [6.304, 3.672, 9.516], [10.962, 3.633, 7.311], [8.423, 4.342, 7.189], [7.478, 2.745, 3.023], [10.09, 5.739, 8.758], [3.906, 6.053, 1.363], [2.564, 2.86, 8.656], [5.421, 8.077, 3.156], [5.895, 4.81, 6.99], [9.19, 8.903, 0.631], [2.511, 8.655, 2.414], [3.021, 7.494, 10.444], [6.121, 0.271, 9.576], [9.788, 4.483, 0.414], [2.887, 1.454, 6.38], [3.549, 4.767, 3.521], [6.887, 11.385, 6.654], [2.925, 3.502, 1.294], [6.516, 10.852, 3.588], [4.157, 9.908, 10.109], [5.489, 3.833, 1.84], [10.079, 9.782, 8.914], [1.812, 4.913, 7.173], [3.956, 0.925, 11.071], [9.2, 3.243, 9.286], [5.399, 9.12, 6.318], [4.299, 10.721, 2.251], [11.261, 5.423, 5.368], [1.084, 6.223, 0.59], [8.497, 7.647, 9.767], [0.548, 11.447, 8.211], [0.124, 4.98, 2.815], [2.446, 7.618, 5.166], [6.475, 10.215, 0.915], [0.467, 7.608, 10.0], [8.636, 1.567, 11.142], [11.434, 8.782, 1.933], [4.834, 2.224, 3.878], [10.089, 11.254, 6.557], [9.45, 6.388, 3.591], [6.273, 6.23, 9.039], [1.756, 10.254, 0.42]], "Si": [[3.477, 1.728, 7.848], [3.974, 4.562, 1.933], [4.564, 11.477, 9.925], [7.132, 6.944, 10.264], [0.556, 4.28, 6.253], [9.947, 9.555, 1.878], [9.805, 1.886, 10.084], [10.439, 11.141, 8.122], [1.656, 6.661, 10.611], [1.707, 8.602, 6.263], [6.817, 9.776, 6.794], [5.885, 2.487, 2.721], [11.361, 0.513, 2.542], [8.132, 3.291, 4.437], [5.903, 11.086, 2.124], [9.747, 4.315, 8.177], [7.347, 5.215, 6.337], [10.436, 5.176, 3.906], [2.475, 4.478, 8.614], [1.363, 9.63, 1.842], [5.601, 4.782, 8.627]]}}, "structure_relaxed_by_dft": {"cubic_cell_side_angstrom": 11.459, "positions_angstrom": {"La": [[9.632, 7.787, 7.535], [2.961, 1.092, 1.409], [7.559, 7.763, 3.987], [1.888, 6.498, 3.112], [10.033, 6.727, 11.37], [4.084, 9.537, 4.378], [0.481, 3.745, 0.634], [7.832, 10.091, 10.41], [1.534, 9.686, 9.547], [7.655, 3.64, 0.206], [3.757, 3.536, 5.413], [8.531, 11.351, 4.73], [7.125, 1.782, 7.896], [0.777, 0.664, 5.857], [4.529, 8.392, 0.903], [4.678, 8.149, 8.524]], "O": [[0.152, 8.337, 6.572], [8.064, 9.23, 5.848], [4.906, 2.474, 7.49], [7.981, 2.125, 5.524], [0.625, 1.769, 1.882], [6.116, 8.119, 10.649], [5.852, 1.265, 1.644], [10.331, 11.13, 1.633], [7.745, 6.692, 6.247], [10.699, 0.792, 4.005], [2.556, 8.602, 7.663], [9.426, 0.664, 9.025], [9.132, 9.421, 3.272], [11.297, 2.09, 10.523], [3.627, 0.302, 8.532], [6.962, 9.221, 8.302], [1.226, 10.961, 2.837], [3.98, 5.067, 8.643], [1.95, 10.122, 5.591], [1.292, 3.224, 5.307], [7.493, 5.953, 0.003], [7.168, 4.558, 4.812], [1.683, 5.094, 9.865], [9.61, 3.746, 4.114], [6.312, 3.647, 9.503], [10.934, 3.572, 7.264], [8.378, 4.276, 7.174], [7.463, 2.715, 3.003], [10.068, 5.678, 8.711], [3.908, 6.079, 1.343], [2.557, 2.831, 8.591], [5.41, 8.114, 3.146], [5.858, 4.828, 6.972], [9.195, 8.911, 0.63], [2.527, 8.657, 2.418], [3.007, 7.48, 10.411], [6.144, 0.264, 9.546], [9.778, 4.487, 0.389], [2.93, 1.459, 6.309], [3.534, 4.786, 3.5], [6.849, 11.338, 6.63], [2.943, 3.511, 1.262], [6.506, 10.909, 3.561], [4.158, 9.884, 10.075], [5.495, 3.869, 1.846], [10.104, 9.699, 8.89], [1.776, 4.931, 7.181], [3.959, 0.955, 10.979], [9.186, 3.156, 9.243], [5.404, 9.042, 6.275], [4.282, 10.731, 2.224], [11.208, 5.432, 5.374], [1.078, 6.217, 0.603], [8.489, 7.614, 9.751], [0.536, 11.438, 8.239], [0.117, 4.993, 2.82], [2.435, 7.637, 5.137], [6.472, 10.229, 0.891], [0.45, 7.566, 9.975], [8.643, 1.603, 11.233], [11.428, 8.779, 1.963], [4.807, 2.236, 3.86], [10.023, 11.323, 6.612], [9.387, 6.359, 3.56], [6.26, 6.199, 9.038], [1.755, 10.229, 0.408]], "Si": [[3.508, 1.716, 7.788], [3.972, 4.586, 1.912], [4.576, 11.45, 9.865], [7.116, 6.926, 10.257], [0.548, 4.284, 6.239], [9.937, 9.546, 1.9], [9.791, 1.857, 10.137], [10.409, 11.105, 8.157], [1.649, 6.631, 10.593], [1.7, 8.62, 6.24], [6.804, 9.729, 6.78], [5.86, 2.497, 2.702], [11.361, 0.531, 2.575], [8.111, 3.262, 4.418], [5.888, 11.104, 2.092], [9.718, 4.247, 8.145], [7.324, 5.177, 6.321], [10.398, 5.17, 3.904], [2.461, 4.451, 8.601], [1.377, 9.631, 1.848], [5.587, 4.748, 8.616]]}}, "run_times": ["melt and quench on the learned potential PET-MAD-S 1.6 (with VASP's single points, to correct its pressure), 6 runs (98 to 103 atoms): 3,628 to 8,494 s each on 4 vCPUs (AMD EPYC, Intel Xeon).", "r²SCAN+rVV10 relaxation in VASP, 6 runs (98 to 103 atoms): 491 to 2,047 s each on 16 vCPUs (AMD EPYC, Intel Xeon).", "r²SCAN response to a field in VASP, 4 runs (98 to 103 atoms): 1,846 to 2,740 s each on 16 vCPUs (AMD EPYC).", "r²SCAN response to a field in VASP (again, by damped steps, as the Born charges had missed their sum rule), 2 runs (103 atoms): 3,635 to 4,974 s each on 16 vCPUs (AMD EPYC).", "r²SCAN+rVV10 force constants in VASP, 4 runs (98 to 103 atoms): 708 to 1,184 s each on 16 vCPUs (AMD EPYC).", "r²SCAN+rVV10 elastic constants in VASP, 6 runs (98 to 103 atoms): 989 to 3,059 s each on 16 vCPUs (AMD EPYC, Intel Xeon).", "HSE06 levels in VASP, 4 runs (98 to 103 atoms): 315 to 421 s each on 16 vCPUs (AMD EPYC).", "r²SCAN optical spectrum in VASP, 4 runs (98 to 103 atoms): 647 to 1,356 s each on 16 vCPUs (AMD EPYC)."]}